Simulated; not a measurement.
{"formula": "Zn2In2O5", "space_group": "R3m", "property": "surface energy and band edges", "of": {"face": "(0 0 0 1)", "terminations": ["O, with Zn at 0.52 Å, O at 2.48 Å and In at 3.48 Å beneath it as cut", "InO, with O at 2.18 Å, Zn at 2.73 Å, O at 4.68 Å and In at 5.71 Å beneath it as cut"]}, "method": {"name": "r²SCAN on a slab", "program": "dft"}, "notes": ["The cut breaks 9.8 In–O (2.18 Å) bonds per nm², besides 9.8 Zn–O (2.68 Å) contacts, for the two new faces together.", "The slab's two sides differ, so its energy and stress are their means, and any pair of numbers is in the order of the terminations.", "The slab is bare and stoichiometric. A learned potential (PET-OMat) chose its cut.", "The remaining notes are on the crystal's structure and ground state.", "The gap of an oxide of Zn, Cd, In or tetravalent Sn in r²SCAN is often half the real one."], "caution": "Some of these results are doubtful; see the notes after them.", "structure": {"cell": {"a": 3.433, "c": 34.108}, "sites": [["Zn", "3a", 0, 0, 0], ["Zn", "3a", 0, 0, 0.1592], ["In", "3a", 0, 0, 0.4132], ["In", "3a", 0, 0, 0.5793], ["O", "3a", 0, 0, 0.0805], ["O", "3a", 0, 0, 0.2165], ["O", "3a", 0, 0, 0.3495], ["O", "3a", 0, 0, 0.4772], ["O", "3a", 0, 0, 0.9429]], "relaxed_in": "r²SCAN", "starting_structure": "a calculated one from the Alexandria database", "slab": {"atoms": 18, "thickness_A": 22.7, "surface_cell": {"a": 3.43, "b": 3.43, "gamma": 120.0}}}, "values": {"mean_surface_energy_J_per_m2": null, "ionisation_energy_eV": null, "electron_affinity_eV": null}, "ground_state": {"method": "r²SCAN", "program": "dft", "energy_above_hull_meV_per_atom": 94, "magnetic_order": "none"}, "notes_on_the_results": {"notes": ["As cut, the slab has an electric field inside, from a polar cut or from charge that passes between its sides, and it wasn't relaxed. Another termination of this face needn't have one. Such a field tilts a slab's levels, and makes its energy depend on its thickness. So its figures are unreliable, and none is given as a value."], "on_the_method": {"known_error": "None applies, since it gives no value."}}, "run_times": {"this_property": ["The learned potential PET-OMat, first guess at the structure, which DFT may not use (9 atoms): 11 s on 4 vCPUs (AMD EPYC).", "The learned potential PET-OMat, screening and relaxations of candidate slabs, 5 runs (at most 128 atoms): from 41 s (1 face) to 8.2 min (13 faces) on 16 vCPUs (AMD EPYC), summing to 14 min.", "r²SCAN relaxation in a fixed cell, 5 runs (cell with vacuum): from 32 s (54 atoms, 6 k-points, 5 steps) to 3.6 min (81 atoms, 33 k-points, 3 steps) on 16 vCPUs (Intel Xeon), summing to 9.0 min.", "r²SCAN single point, 17 runs: from 14 s (18 atoms, 256 k-points, cell with vacuum) to 6.4 min (108 atoms, 40 k-points, cell with vacuum) on 16 vCPUs, summing to 32 min.", "r²SCAN single point, 9 runs: from 11 s (9 atoms, 108 k-points) to 97 s (9 atoms, 1,536 k-points) on 4 vCPUs (Intel Xeon), summing to 4.0 min.", "r²SCAN single point with band energies, 2 runs (81 atoms, cell with vacuum): 2.5 min (8 k-points, bands at 22 k-points) and 3.1 min (64 k-points, bands at 29 k-points) on 16 vCPUs.", "r²SCAN single point with band energies, 2 runs (9 atoms, bands at 1 k-point): 7 s (100 k-points) and 9 s (128 k-points) on 4 vCPUs (Intel Xeon).", "HSE06 single point with band energies (9 atoms, 128 k-points, bands at 1 k-point): 21 s on 16 vCPUs (Intel Xeon).", "HSE06 single point, 2 runs (54 atoms, cell with vacuum): 2.5 min (6 k-points) and 7.6 min (12 k-points) on 16 vCPUs (Intel Xeon).", "Together these used 19 vCPU-hours.", "These runs were for 6 cuts of its faces together."]}}